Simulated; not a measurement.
{"formula": "Ba4SrO5", "space_group": "I4/m", "property": "point defect", "of": {"defect": "La on Ba's site"}, "method": {"name": "r²SCAN supercell at one k-point, searched from several starting structures in PBEsol, relaxed in VASP, given its energies by single points in our DFT code, corrected for its size, and set against HSE06's band edges", "program": "VASP 6.6.1 for the supercells' structures, with our DFT code for their energies, our DFT code for the band edges and the permittivity, and pydefect 0.10.1 for the correction", "known_error": "Twenty donors' levels were 0.15 eV from measured ones on average, but the seven deeper than 0.1 eV were 0.4 off and the worst 1.4; formation energies were 0.5 eV off for Schottky and Frenkel pairs, nearly all in halides, and a like calculation of neutral oxygen vacancies was 0.8 eV off. All those tests but the oxygen vacancies' had VASP's energies for the supercells, and not our DFT code's. The cells weren't relaxed again in our DFT code, which would usually change the energies only slightly."}, "notes": ["Charges from +1 to −1 were calculated, in a supercell of 50 atoms whose images lie 10.2 Å apart. There, at one mean-value k-point, away from Γ, VASP relaxed eight defect structures with PBEsol, and then, with r²SCAN, the best at each charge that the defect held. A relaxation stops, often at its first step in the second functional, once it is predicted to gain under 4 meV more in the first or 8 meV in the second, and that gain is counted. One that runs out of steps may have up to 50 meV left. The size correction (after Kumagai and Oba) uses a static permittivity of 44 to 67 by axis.", "The remaining notes are on the crystal's structure and ground state.", "The gap in r²SCAN is typically 20 to 30% too narrow, by our tests."], "caution": "Some of these results are doubtful; see the notes after them.", "structure": {"cell": {"a": 8.648, "c": 5.472}, "sites": [["Ba", "8h", 0.2024, 0.3985, 0], ["Sr", "2a", 0, 0, 0], ["O", "2b", 0, 0, 0.5], ["O", "8h", 0.0953, 0.7137, 0]], "relaxed_in": "r²SCAN", "starting_structure": "a calculated one from the Alexandria database"}, "values": {"host_band_gap_eV": 3.49, "stable_charges": [1, 0], "further_charges_may_be_stable": true, "transition_levels": [{"charges": "+1/0", "above_valence_band_eV": 3.49, "below_conduction_band_eV": 0.0, "kind": "shallow donor"}], "formation_energy_with_fermi_level_at_valence_band_top_eV": {"+1": -3.35, "0": 0.13}, "formation_energy_with_fermi_level_in_mid_gap_eV": -1.61, "growth_for_these_energies": {"favours_the_defect": "most", "chemical_potentials_from_elements_at_0_K_eV": {"La": -1.06, "Ba": -0.06}, "in_equilibrium_with": ["the phases into which the crystal would decompose, in its place", "solid SrO from the Materials Project", "solid Ba₂O from our own calculations", "solid BaLa₂O₄ from the Materials Project"]}}, "ground_state": {"method": "r²SCAN", "program": "our DFT code", "energy_above_hull_meV_per_atom": 15, "magnetic_order": "none"}, "notes_on_the_results": {"notes": ["Aligned by the mean electrostatic potential, HSE06's valence-band top lies 0.73 eV below r²SCAN's, and its conduction-band bottom 0.29 eV above r²SCAN's, whose gap is 2.47 eV with the supercell's settings. Unless it is said below, a deep level stays put while those edges move, so its depth changes by that edge's shift.", "The formation energies and levels are from single points in our DFT code with r²SCAN, at the same k-point, on the structures that VASP relaxed: the perfect cell's and the defect's at a charge of +1. The elements' energies are our DFT code's too, as the chemical potentials are. The structures, the spins, the orbitals that decide which states count and the band masses are VASP's. So are r²SCAN's own gap and band edges above.", "The level (+1/0) is shallow: no deeper state of its electron was found by a search that began in PBEsol, and a hydrogen-like model with a calculated band mass of 0.49 free-electron masses binds it by under 0.01 eV.", "At a charge of +1, it has 6 O at 2.50 Å, where Ba had 6 O at 2.72 to 2.88 Å.", "These energies put the crystal 15 meV per atom above its competing phases of other formulas, which is within the functional's error, so it is taken as level with them, which narrows the chemical potentials' range or fixes them.", "Where La has a partly filled d or f shell, its levels are less sure, since r²SCAN misplaces such a shell. At a charge of −1 the extra electrons spread widely from each of the search's usual starting structures that settled in PBEsol, whose conduction band lies too low. So four distorted starting structures were relaxed again at a k-point where that band lies 0.63 eV higher. None gave a settled structure with those electrons localised in the gap. A DX centre isn't ruled out.", "O₂ is taken as no richer than at 1000 K and 1 bar, and all else is at 0 K. With the Fermi level less than 3.35 eV above the valence-band top its energy is below zero, so it would form until it had pushed the Fermi level back.", "Only the nearest neighbours are listed, so longer bonds may be left out. HSE06 often makes so wide a gap too narrow, by a few tenths of an eV or, in the widest, by over 2 eV, so levels may lie further from one edge or both than is given, and one just inside the true gap may be missed. The edges' error also passes into the formation energies of charged states, and of those with a shallow or localised carrier."]}, "run_times": {"this_property": ["Our DFT code, r²SCAN single point, 3 runs: from 5 s (10 atoms, 45 k-points) to 27 s (50 atoms, 1 k-point, charged cell) on 4 vCPUs, summing to 50 s.", "Our DFT code, HSE06 single point with band energies (10 atoms, 45 k-points, bands at 2 k-points): 31 s on 16 vCPUs (AMD EPYC).", "Our DFT code, r²SCAN single point with band energies (10 atoms, 6×6×6 k-mesh, bands at 4 k-points): 8 s on 4 vCPUs (AMD EPYC).", "Our DFT code, r²SCAN DFPT Γ-point phonons, permittivity and Born charges with their ground state (10 atoms, 96 k-points, further k-points of its own for the field's response): 28 s on 16 vCPUs (AMD EPYC).", "pydefect, finite-size charge corrections, 7 runs: 3 s each on 4 vCPUs (AMD EPYC), summing to 21 s.", "Its runs, timed or not, include those on the perfect crystal, and any on an element, but not those behind its hull of competing phases."]}}